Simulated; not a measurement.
{"formula": "Ca3Rh4Ge4", "space_group": "Immm", "property": "optical response and colour of a metal", "method": {"name": "r²SCAN", "program": "dft", "known_error": "In our tests on 21 metals, its reflectance near 633 nm missed the measured one by 4 percentage points in the median, but by 19 to 28 in copper, TiN and AuAl₂, and in an earlier test by 38 in VN."}, "notes": ["The spectrum is that of independent particles, without local fields or spin–orbit coupling. The free electrons' damping isn't calculated, but taken as 0.1 eV. The transitions between bands are smeared by 0.1 eV, and their lifetimes, which would smooth peaks and dips, are left out.", "A reflectance is a flat surface's at normal incidence, and the colour is that of its mirror reflection in daylight. They and ε are means over polarisations. The film is free-standing and has that mean ε, and the sunlight is AM1.5G. The sphere is far smaller than the wavelength, and a value for a range is a mean over photon energy.", "The lowest plasmon is taken as the first energy at which ε₁ rises through zero with an ε₂ under 2, or under 5 if that zero is sharp. The strongest peak of energy loss can lie far higher. Over 8 eV ε₁ often grazes zero, so the plasmon can be many eV wide, and another zero could have counted. Its energy hasn't been tested against measurement."], "structure": {"cell": {"a": 4.075, "b": 4.215, "c": 24.969}, "sites": [["Ca", "2a", 0, 0, 0], ["Ca", "4j", 0.5, 0, 0.1452], ["Rh", "4i", 0, 0, 0.2489], ["Rh", "4j", 0.5, 0, 0.4002], ["Ge", "4i", 0, 0, 0.4501], ["Ge", "4j", 0.5, 0, 0.3022]], "relaxed_in": "r²SCAN", "starting_structure": "a calculated one from the Alexandria database"}, "values": {"unscreened_plasma_energy_of_free_electrons_eV": 3.58, "least_unscreened_plasma_energy_over_polarisations_eV": 2.66, "polarisation_of_plasmon_and_onset": "along a", "lowest_plasmon_eV": 14.74, "interband_onset_eV": null, "reflectance_percent": {"450 nm": 54, "550 nm": 56, "633 nm": 58, "650 nm": 58}, "permittivity_at_633_nm": {"ε1": -4.3, "ε2": 18}, "interband_ε2": {"0.5 eV": 49, "0.75 eV": 42, "1 eV": 30, "1.25 eV": 22, "1.5 eV": 21, "2 eV": 17, "3 eV": 8.6, "5 eV": 4.7}, "plasmonic_quality_−ε1/ε2_at_633_nm": 0.24, "colour_CIELAB": {"L*": 80, "a*": 0, "b*": 3, "C*": 3}, "sunlight_absorbed_by_an_opaque_piece_percent": 42, "daylight_through_a_10_nm_film_percent": 29, "width_of_hyperbolic_range_eV": 0.0, "absorption_of_a_small_sphere_in_water_um2_per_um3": {"400 to 700 nm": 21, "700 to 1350 nm": 5.5}, "mean_interband_ε2_from_800_to_2500_nm": 32}, "ground_state": {"method": "r²SCAN", "program": "dft", "energy_above_hull_meV_per_atom": 54, "magnetic_order": "none"}, "notes_on_the_results": {"notes": ["The free electrons' plasma energy is 3.58 eV (4.7 along a, 3.0 along b and 2.7 along c). The plasmon is given for light polarised along a, where the crystal conducts best. That polarisation's ε₁ first rises through zero at 1.39 eV, but with an ε₂ of 21 that is too damped to count as a plasmon. The lowest zero that is sharp, or has little loss, is the plasmon at 14.74 eV.", "For light polarised along a, the ε₂ of the transitions between bands is already over 1 at 0.3 eV, the lowest energy that is looked at, so no onset is given. A clear window, in which it stays under 1 just above the plasmon, is looked for only where the plasmon lies under 5 eV.", "At 633 nm, by axis, ε is −6.4 + 22i along a, 5.8 + 15i along b and −12 + 17i along c. Depending on the polarisation, it reflects 61% along a, 44% along b and 68% along c, a contrast of 25 points by the unrounded values.", "The absorption of a small sphere of it in water has no strong, clear peak between 0.5 and 5 eV, but rises to 68 μm² per μm³ by 5 eV. The sphere's plasmon needs ε₁ near −3.5 and a small ε₂.", "From 4.11 eV to 7.00 eV, ε₁ is negative for one polarisation and positive for another, and that is the widest of several such stretches. But to count as hyperbolic it has to be larger in size than ε₂ in both, and no such range is 0.05 eV wide. Within that stretch it comes nearest at 4.57 eV, where ε is −1.3 + 5.2i along a, 1.1 + 4.4i along b and −0.51 + 5.5i along c.", "The remaining notes are on the crystal's structure and ground state.", "Another structure of this formula, one built by analogy with a form of Ca₃Ir₄Ge₄, in space group I-43m, lies 35 meV per atom below the crystal."]}, "run_times": {"this_property": ["r²SCAN single point with independent-particle optics (11 atoms, 288 k-points, 178 bands, k·p interpolation between the k-points): 4.5 min on 4 vCPUs (Intel Xeon)."]}}